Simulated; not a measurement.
{"formula": "Ba3NpS6", "space_group": "R-3c", "property": "orbital make-up of the electronic states", "method": {"name": "r²SCAN+rVV10, with Löwdin's projections of the states", "program": "our DFT code", "known_error": "In our tests on 61 crystals, our DFT code and VASP agreed within 0.05 eV on a centre and 1 point on a share nine times in ten, but another choice of orbitals often changes a share by 10 to 60% of itself, and typically moves a centre by 0.1 eV, or by 0.3 for an early metal's d and 0.7 for a metal's p."}, "notes": ["Our DFT code projects the states on free atoms' orbitals, made orthogonal by Löwdin's method, and our own script averages over energy, so counts and shares are approximate.", "A shell's centre is the mean energy of the middle 80% of its filled states, over all its element's atoms, and its marks are the means around their 10% and 90% points. Its count includes its share of the bonds, so a formally empty shell has one too.", "Energies are from the valence-band top, and states are counted down to −12 eV, or −17 for Ba 5p, Np 6d and S 3p. A shell may have gaps between its marks, so its centre is a mean and needn't be a level. Weight in a distant band can pull a mark far out, and the centre too.", "In reality the 5f states of Np are much changed by spin–orbit coupling and by correlation, which are left out, so their figures are only a rough guide.", "The shares of the highest filled and the lowest empty state are means over any states that are degenerate with them. Those within 0.3 eV can differ, since a flatter band nearby can outweigh that state.", "The rest of the states lies in shells that aren't named, such as most elements' outer s, or in no orbital, as between the atoms. Most metals' empty p shells aren't projected on, so their neighbours' counts and shares take in part of that weight.", "The empty d shell of Ba is projected on for the shares, and not for the counts.", "The d shells of Ba and Np are wide enough to take in part of the neighbours' states, so their weight in the filled states can be too high.", "These states are calculated without spin–orbit coupling, which would split Ba 5p.", "The remaining notes are on the crystal's structure and ground state.", "A partly filled 5f shell has several states in r²SCAN, and a calculation can end in one that is up to 0.1 eV per atom above the lowest, with another gap and another ranking of the magnetic orders.", "The ground state's moments on neptunium are the spins alone, without the orbital moments that spin–orbit coupling brings. The real moments on neptunium, and their order, may be quite different, or they may vanish.", "r²SCAN puts the filled 5f levels of neptunium too high and the empty ones too low, so the real gap may be much wider than r²SCAN's.", "With spin–orbit coupling a gap in r²SCAN+rVV10 is usually too narrow, so it needn't be nearer the real one than the gap without.", "r²SCAN+rVV10 can choose the wrong magnetic order, or give one to a crystal that really has none."], "values": {"filled_shells": {"Ba 5p": {"electrons_per_atom": 6.0, "centre_eV": -11.98, "lower_mark_eV": -12.7, "upper_mark_eV": -10.8}, "Np 6d": {"electrons_per_atom": 2.9, "centre_eV": null, "lower_mark_eV": null, "upper_mark_eV": -2.0}, "Np 5f": {"electrons_per_atom": 3.9, "centre_eV": -1.17, "lower_mark_eV": -1.8, "upper_mark_eV": -0.7}, "S 3p": {"electrons_per_atom": 4.8, "centre_eV": -1.61, "lower_mark_eV": -2.8, "upper_mark_eV": -0.5}}, "shares_within_0.3_eV_of_the_valence_band_top_percent": {"S 3p": 92, "Ba 5d": 4, "Np 5f": 1, "Np 6d": 1, "the rest": 2}, "shares_within_0.3_eV_of_the_conduction_band_bottom_percent": {"Np 5f": 70, "S 3p": 22, "Ba 5d": 4, "the rest": 3}, "shares_of_the_highest_filled_state_percent": {"S 3p": 96, "Ba 5d": 2, "Np 6d": 1, "the rest": 2}, "shares_of_the_lowest_empty_state_percent": {"Np 5f": 56, "S 3p": 31, "Ba 5d": 8, "the rest": 5}}, "structure": {"cell": {"a": 11.982, "c": 14.624}, "sites": [["Ba", "18e", 0.365, 0, 0.25], ["Np", "6b", 0, 0, 0], ["S", "36f", 0.0237, 0.1844, 0.4002]], "relaxed_in": "r²SCAN+rVV10", "starting_structure": "a calculated one from the Alexandria database"}, "ground_state": {"method": "r²SCAN+rVV10", "program": "our DFT code", "energy_above_hull_meV_per_atom": 83, "magnetic_order": "antiferromagnetic"}, "notes_on_the_results": {"notes": ["Part of Np 6d lies far down, among the s bands, which pull its lower mark down to −11.9 eV, and can pull its centre too, which comes out at −4.46 eV, so neither is given as a value.", "The highest energy at which Ba 5p holds most of the states is −11.56 eV, with no empty range between that and the next filled states."]}, "run_times": {"this_property": ["Our DFT code, r²SCAN+rVV10 single point with density of states, 2 runs (20 atoms, 3×3×3 k-mesh, 7×7×7 k-mesh for the density of states, spin-polarised): 54 s to 2.6 min each on 16 vCPUs.", "Of these, the runs added for the analysis of the shells (methods run: r²SCAN+rVV10) used 14 vCPU-minutes.", "Of these, the runs added for the analysis of the band edges (methods run: r²SCAN+rVV10) used 41 vCPU-minutes.", "A calculation may also rest on runs that weren't added for it."]}}